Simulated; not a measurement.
{"formula": "Rb2KTlF6", "space_group": "C2/m", "property": "refractive index and optical absorption", "method": {"name": "r²SCAN by independent particles, moved to HSE06's gap, without excitons, local fields, phonons or spin–orbit coupling", "program": "dft", "known_error": "In our tests on 54 crystals with direct gaps over 1.2 eV, it missed the refractive index measured below the gap by 3% on average, while Abbe numbers were about a quarter too high, and absorption near the edge was often only half the measured."}, "notes": ["If p, d or f levels of Tl form a band edge, spin–orbit coupling mixes them, which can brighten a weak or forbidden transition, though not one that parity forbids.", "The onsets rest on HSE06's gap, which is too narrow in such halides, and leave out excitons, which lower a real edge and so take back part of that error. In our tests on five, that gap lay from 1.5 eV under the measured edge of absorption to 0.3 above it.", "The remaining notes are on the crystal's structure and ground state.", "The gap of a halide in r²SCAN is typically 25 to 35% too narrow, by our tests."], "structure": {"cell": {"a": 11.136, "b": 6.433, "c": 6.626, "beta": 124.48}, "sites": [["Rb", "4i", 0.2454, 0, 0.7342], ["K", "2a", 0, 0, 0], ["Tl", "2d", 0, 0.5, 0.5], ["F", "4i", 0.2751, 0, 0.1834], ["F", "8j", 0.054, 0.2641, 0.3294]], "relaxed_in": "r²SCAN", "starting_structure": "a calculated one from the Alexandria database"}, "values": {"refractive_index_at_long_wavelengths": 1.47, "electronic_permittivity": 2.15, "refractive_index_at_589_nm": 1.48, "birefringence_at_long_wavelengths": 0.005, "birefringence_at_589_nm": 0.005, "abbe_number": 61, "onset_of_direct_absorption_at_1_per_μm_eV": 6.39, "onset_above_band_gap_eV": 0.61, "onset_of_direct_absorption_at_10_per_μm_eV": 6.73, "direct_absorption_at_589_nm_per_μm": 0, "efficiency_of_an_ideal_solar_cell_0.5_μm_thick_by_direct_absorption_percent": 0.0}, "ground_state": {"method": "r²SCAN", "program": "dft", "energy_above_hull_meV_per_atom": 0, "magnetic_order": "none"}, "notes_on_the_results": {"notes": ["Every transition is moved up by 1.28 eV, which makes the least direct gap 5.94 eV, as in HSE06. The band gap in HSE06 is 5.78 eV, and without phonons nothing is absorbed between the two.", "The transition across r²SCAN's least direct gap, at Γ, is forbidden or nearly so: its Kane energy 2|p|²/m is under 0.01 eV. The first transition at that point whose mean Kane energy is 1 eV or more lies 0.55 eV higher.", "Direct absorption that is under 1 per μm, but can still matter in a thick piece, begins at the least direct gap of 5.94 eV.", "The polarisations' onsets lie close together: their spread, from where one reaches 1 per μm to where all do, is 0.02 eV.", "Up to 13 eV, the mean ε₂, smoothed by 0.1 eV, has peaks of 2.2 at 7.2 eV, 3.4 at 8.4 eV, 0.82 at 10.5 eV and 1.6 at 11.8 eV."]}, "run_times": {"this_property": ["HSE06 single point with band energies (10 atoms, 3×3×3 k-mesh, bands at 6 k-points): 12 s on 16 vCPUs (Intel Xeon).", "r²SCAN single point with independent-particle optics (10 atoms, 96 k-points, 48-point k-mesh for the optics, 80 bands, k·p interpolation between the k-points): 48 s on 4 vCPUs (Intel Xeon).", "r²SCAN single point with independent-particle optics (10 atoms, 96 k-points, 1 k-point for the optics, 23 empty bands): 21 s on 4 vCPUs (Intel Xeon).", "Together these used 7.8 vCPU-minutes."]}}